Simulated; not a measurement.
{"formula": "Ba2YFe3O8", "space_group": "P4/mmm", "property": "phonon spectrum", "method": {"name": "harmonic phonons by finite displacements in r²SCAN+U", "program": "The DFT code for the forces and phonopy 4.13 for the interpolation, with our own scripts for the force constants and sums", "known_error": "In our tests of r²SCAN on magnetic insulators, mostly with a U, the highest optical frequency at Γ, without any longitudinal shift, was typically 1% from the measured one and at worst 35% (17 crystals), and the entropy, which lacks the spins' part, up to 22% too low (4)."}, "notes": ["The force constants are from frozen waves at 7 distinct wavevectors, on a superlattice that is at least 11 Å across.", "The LO–TO splitting is from Born charges and ε∞ found by perturbation theory with PBEsol+U, on the crystal as relaxed in PBEsol+U, with a U of 3.5 eV on Fe, so the longitudinal modes and the highest frequency are less sure than the rest.", "The sums over the modes are given whether or not the crystal survives to each temperature, and leave out anharmonicity, thermal expansion and the spins' part.", "An instability between the calculated wavevectors could be missed, as could a weak one to a uniform strain.", "The Debye temperature is that of a Debye spectrum with the same mean frequency, and can lie far from the usual one, which rests on the sound waves.", "The dispersion's lines are in the reciprocal axes of the conventional cell, and run from Γ up to the wave that doubles the primitive cell. A point with * is interpolated, which is least sure for the lowest branches, and can make a real mode imaginary. At ζ = 0 the longitudinal modes have their shift for that direction.", "The remaining notes are on the crystal's structure and ground state.", "In our tests on oxides, the gap in r²SCAN with a U missed measured ones by 0.5 eV on average, and was about as often too wide as too narrow.", "r²SCAN+U can choose the wrong magnetic order, or give one to a crystal that really has none."], "values": {"has_imaginary_modes": false, "highest_frequency_cm-1": 712, "optical_frequencies_at_gamma_cm-1": [86, 86, 90, 90, 98, 138, 147, 147, 162, 181, 181, 185, 185, 192, 219, 222, 256, 281, 281, 293, 293, 293, 293, 294, 294, 300, 300, 330, 360, 470, 478, 487, 487, 495, 495, 557, 557, 641, 684], "frequencies_at_zone_boundary_cm-1": {"Z": [41, 41, 56, 56, 70, 82, 105, 105, 146, 146, 156, 163, 181, 181, 184, 184, 194, 219, 255, 257, 282, 282, 289, 289, 294, 294, 295, 295, 300, 300, 360, 456, 474, 478, 487, 487, 495, 495, 557, 557, 684, 684], "R": [77, 91, 103, 104, 105, 120, 140, 146, 155, 173, 176, 185, 199, 201, 204, 218, 222, 252, 271, 288, 297, 312, 315, 317, 329, 342, 345, 370, 374, 390, 393, 433, 435, 459, 460, 483, 491, 519, 539, 582, 641, 673], "X": [78, 88, 103, 104, 106, 120, 138, 140, 160, 177, 179, 182, 187, 194, 202, 232, 240, 246, 269, 284, 298, 312, 315, 320, 322, 341, 347, 372, 374, 392, 392, 435, 437, 452, 458, 486, 502, 503, 539, 596, 629, 675], "M": [95, 111, 111, 118, 123, 123, 135, 146, 146, 147, 162, 173, 194, 194, 226, 231, 237, 256, 256, 262, 262, 262, 290, 299, 299, 334, 334, 355, 355, 359, 359, 379, 379, 428, 450, 462, 525, 548, 565, 639, 639, 711], "A": [99, 112, 112, 114, 120, 120, 135, 148, 148, 148, 163, 174, 216, 216, 219, 219, 226, 231, 237, 262, 270, 270, 290, 318, 318, 322, 322, 352, 352, 362, 362, 379, 379, 428, 445, 468, 524, 544, 572, 626, 650, 711]}, "dispersion_cm-1": {"(ζ, 0, 0)": {"ζ = 0": [0, 0, 0, 86, 88, 90, 90, 98, 138, 147, 147, 162, 181, 183, 185, 190, 192, 219, 222, 257, 281, 286, 293, 293, 293, 293, 294, 300, 300, 330, 360, 433, 470, 478, 487, 487, 495, 517, 557, 624, 641, 684], "ζ = 1/4*": [53, 78, 83, 99, 101, 117, 120, 123, 142, 166, 168, 178, 180, 194, 198, 214, 220, 223, 244, 250, 294, 302, 304, 306, 311, 316, 317, 327, 350, 367, 369, 441, 445, 470, 473, 480, 503, 512, 550, 613, 634, 684], "ζ = 1/2": [78, 88, 103, 104, 106, 120, 138, 140, 160, 177, 179, 182, 187, 194, 202, 232, 240, 246, 269, 284, 298, 312, 315, 320, 322, 341, 347, 372, 374, 392, 392, 435, 437, 452, 458, 486, 502, 503, 539, 596, 629, 675]}, "(ζ, ζ, 0)": {"ζ = 0": [0, 0, 0, 86, 88, 90, 90, 98, 138, 147, 147, 162, 181, 183, 185, 190, 192, 219, 222, 257, 281, 286, 293, 293, 293, 293, 294, 300, 300, 330, 360, 433, 470, 478, 487, 487, 495, 517, 557, 624, 641, 684], "ζ = 1/4*": [73, 78, 96, 107, 110, 118, 119, 123, 155, 171, 175, 176, 200, 218, 218, 224, 228, 240, 251, 265, 270, 271, 287, 294, 313, 318, 335, 335, 372, 377, 392, 402, 409, 439, 448, 489, 497, 541, 546, 636, 637, 704], "ζ = 1/2": [95, 111, 111, 118, 123, 123, 135, 146, 146, 147, 162, 173, 194, 194, 226, 231, 237, 256, 256, 262, 262, 262, 290, 299, 299, 334, 334, 355, 355, 359, 359, 379, 379, 428, 450, 462, 525, 548, 565, 639, 639, 711]}, "(0, 0, ζ)": {"ζ = 0": [0, 0, 0, 86, 86, 90, 90, 128, 138, 147, 147, 164, 181, 181, 185, 185, 192, 219, 257, 257, 281, 281, 293, 293, 293, 293, 294, 294, 300, 300, 360, 441, 472, 478, 487, 487, 495, 495, 557, 557, 674, 684], "ζ = 1/4*": [24, 24, 39, 71, 71, 100, 100, 108, 146, 146, 150, 164, 181, 181, 184, 184, 193, 219, 256, 257, 282, 282, 291, 291, 294, 294, 295, 295, 300, 300, 360, 448, 473, 478, 487, 487, 495, 495, 557, 557, 678, 685], "ζ = 1/2": [41, 41, 56, 56, 70, 82, 105, 105, 146, 146, 156, 163, 181, 181, 184, 184, 194, 219, 255, 257, 282, 282, 289, 289, 294, 294, 295, 295, 300, 300, 360, 456, 474, 478, 487, 487, 495, 495, 557, 557, 684, 684]}}, "density_of_states": {"bin_width_cm-1": 40, "percent_of_modes": [0, 3, 11, 8, 10, 10, 7, 12, 8, 7, 3, 6, 4, 4, 1, 2, 2, 2]}, "mean_frequency_cm-1": 301, "mean_frequency_by_element_cm-1": {"Ba": 117, "Y": 167, "Fe": 254, "O": 382}, "debye_temperature_of_the_mean_frequency_K": 578, "widest_gap_cm-1": 0, "zero_point_energy_meV_per_atom": 56.1, "vibrational_free_energy_meV_per_atom": {"50 K": 56, "100 K": 54, "200 K": 44, "298 K": 25, "600 K": -71, "1000 K": -255}, "vibrational_entropy_J_per_K_mol_atoms": {"50 K": 1.3, "100 K": 5.4, "200 K": 14.6, "298 K": 22.1, "600 K": 37.7, "1000 K": 50.0}, "isochoric_heat_capacity_J_per_K_mol_atoms": {"50 K": 3.2, "100 K": 9.2, "200 K": 17.0, "298 K": 20.5, "600 K": 23.6, "1000 K": 24.5}, "isochoric_specific_heat_at_298_K_J_per_g_K": 0.435, "mean_on_site_force_constant_N_per_m": {"Ba": 130, "Y": 172, "Fe": 259, "O": 157}, "rms_displacement_along_one_axis_at_298_K_Å": {"Ba": 0.075, "Y": 0.068, "Fe": 0.067, "O": 0.081}, "rms_displacement_along_one_axis_at_0_K_Å": {"Ba": 0.034, "Y": 0.036, "Fe": 0.039, "O": 0.057}, "rms_displacement_by_axis_at_298_K_Å": {"Ba": {"c": 0.079, "perpendicular to c": 0.072}, "Y": {"c": 0.071, "perpendicular to c": 0.067}, "Fe": {"c": 0.077, "perpendicular to c": 0.062}, "O": {"c": 0.087, "perpendicular to c": 0.078}}}, "structure": {"cell": {"a": 3.924, "c": 11.835}, "sites": [["Ba", "2g", 0, 0, 0.3376], ["Y", "1a", 0, 0, 0], ["Fe", "1d", 0.5, 0.5, 0.5], ["Fe", "2h", 0.5, 0.5, 0.1599], ["O", "2e", 0, 0.5, 0.5], ["O", "2h", 0.5, 0.5, 0.3156], ["O", "4i", 0, 0.5, 0.1173]], "relaxed_in": "r²SCAN+U (U = 2.5 eV on Fe)", "starting_structure": "a calculated one from the Materials Project"}, "ground_state": {"method": "r²SCAN+U", "program": "dft", "energy_above_hull_meV_per_atom": 1, "magnetic_order": "antiferromagnetic"}, "notes_on_the_results": {"notes": ["The optical frequencies at Γ are without the shift of the longitudinal modes, which takes none above the highest.", "The zone's boundary is listed only where a wave doubles the cell. The softest mode there has 65% of its kinetic energy on Ba, 20% on Fe and 15% on O, and moves the atoms mostly perpendicular to c.", "The spectrum has no gap wider than 6 cm⁻¹.", "The forces are those of its calculated antiferromagnetic order at 0 K."]}, "run_times": {"this_property": ["r²SCAN+U single point, 57 runs (spin-polarised): from 21 s (28 atoms, 72 k-points) to 1.9 min (56 atoms, 36 k-points) on 16 vCPUs (AMD EPYC), summing to 70 min.", "PBEsol+U single point, 2 runs (28 atoms, spin-polarised): 20 s (25 k-points) and 35 s (100 k-points) on 4 vCPUs (AMD EPYC).", "PBEsol+U relaxation (28 atoms, 25 k-points, spin-polarised, 7 steps): 15 s on 16 vCPUs (AMD EPYC).", "PBEsol+U single point with band energies, 2 runs (28 atoms, 100 k-points, spin-polarised): 22 s (bands at 20 k-points) and 25 s (bands at 34 k-points) on 16 vCPUs (AMD EPYC).", "PBEsol+U DFPT permittivity and Born charges with their ground state (28 atoms, 64 k-points, 256-point k-mesh for the field's response in a reduced basis, spin-polarised): 8.3 min on 32 vCPUs (AMD EPYC).", "phonopy, phonon spectrum and thermal properties from given force constants (14 atoms): 4 s on 4 vCPUs (Intel Xeon).", "phonopy, phonon density of states from given force constants (14 atoms): 2 s on 4 vCPUs (Intel Xeon).", "phonopy, phonon dispersion from given force constants (14 atoms): 2 s on 4 vCPUs (Intel Xeon).", "Together these used 24 vCPU-hours."]}}